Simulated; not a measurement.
{"formula": "BiFeO3", "space_group": "R3c", "property": "a calculation that gave no result", "of": {"calculation": "a search for hops in a learned potential", "settings": {"ion": "Fe", "by": "vacancy"}}, "method": {"name": "a search for hops in a learned potential, for the crystal as relaxed in r²SCAN+U (U = 2.5 eV on Fe)", "program": "UPET 0.3.1, and the DFT code"}, "notes": ["The remaining notes are on the crystal's structure and ground state.", "In our tests on oxides, the gap in r²SCAN with a U missed measured ones by 0.5 eV on average, and was about as often too wide as too narrow.", "r²SCAN+U can choose the wrong magnetic order, or give one to a crystal that really has none."], "structure": {"cell": {"a": 5.586, "c": 13.906}, "sites": [["Bi", "6a", 0, 0, 0], ["Fe", "6a", 0, 0, 0.2207], ["O", "18b", 0.1094, 0.352, 0.2854]], "relaxed_in": "r²SCAN+U (U = 2.5 eV on Fe)", "starting_structure": "a measured one from the Crystallography Open Database"}, "ground_state": {"method": "r²SCAN+U", "program": "dft", "energy_above_hull_meV_per_atom": 4, "magnetic_order": "antiferromagnetic"}, "notes_on_the_results": {"notes": ["No barrier is given for Fe by vacancies, since the search in the learned potential failed to reach the saddle of a hop that may decide the barrier. So DFT had no sound path to calculate. The search ran in the learned potential PET-OMat, in a supercell of 80 atoms that repeats every 11.2 Å, with the crystal's lattice held. The vacancy and its saddles were then relaxed again in a cell of 320 atoms (15.9 Å), whose energies are given. The potential has no notion of charge. Energies are counted from the vacancy's lowest form. The lowest hops are one of 5.59 Å along a, with its saddle at 5.10 eV; one of 5.65 Å along ⟨−1 1 1⟩, at 5.37 eV. Of 3 candidate hops, 2 were followed to a saddle. As the potential relaxes them, without DFT, the hops that it followed to a saddle cross the crystal in the ab plane at 5.10 eV, which is at best an upper limit. That figure doesn't count as a value. Halfway along, and roughly relaxed by the potential in the smaller cell, one hop whose saddle wasn't reached lies at 3.33 eV. The search broke down there, so that is no result. Every barrier, place, length and energy here, but the perfect crystal's, comes from structures that the learned potential relaxed and DFT didn't. Fixed settings of the search for hops, unless a run says otherwise: BFGS relaxes the defect's forms to 0.015 eV/Å or for 150 steps, whichever comes first. A band starts with 5 to 9 images between its ends, and has springs of 1 eV/Å² and the improved tangent. FIRE moves it to 0.3 eV/Å or for 25 steps, and then, with its top image climbing and looser limits for the others, to 0.04 eV/Å or for 80 steps. A band that passes a resting place is split there. A top image that hasn't settled is then moved on its own, by BFGS. A hop is given up if its ends relax to other places, if over 0.12 eV/Å is left on its top image, or if an atom jumps over 2.2 Å between images. In a larger cell BFGS relaxes each form and saddle to 0.01 eV/Å or for 110 steps, with a saddle kept from moving along its band. Any band still running 120 minutes into the search is stopped, and so is any relaxation at 180 minutes. Within one search, any second potential only recalculates the energies, with no atom moved, and its figures aren't given here."]}, "run_times": {"this_calculation": ["The learned potential PET-OMat, relaxations and nudged elastic bands for a vacancy's hops (79 atoms, at least 2 paths, minima and saddles relaxed again with 319 atoms): 6.3 min on 16 vCPUs (Intel Xeon)."]}}